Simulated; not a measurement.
{"formula": "HfTi2Al5", "space_group": "I4/mmm", "property": "orbital make-up of the electronic states", "method": {"name": "r²SCAN, with Löwdin's projections of the states", "program": "our DFT code", "known_error": "In our tests on 61 crystals, our DFT code and VASP agreed within 0.05 eV on a centre and 1 point on a share nine times in ten, but another choice of orbitals often changes a share by 10 to 60% of itself, and typically moves a centre by 0.1 eV, or by 0.3 for an early metal's d and 0.7 for a metal's p."}, "notes": ["Our DFT code projects the states on free atoms' orbitals, made orthogonal by Löwdin's method, and our own script averages over energy, so counts and shares are approximate.", "A shell's centre is the mean energy of the middle 80% of its filled states, over all its element's atoms, and its marks are the means around their 10% and 90% points. Its count includes its share of the bonds, so a formally empty shell has one too.", "Energies are from the Fermi level, and states are counted down to −17 eV. A shell may have gaps between its marks, so its centre is a mean and needn't be a level. Weight in a distant band can pull a mark far out, and the centre too.", "Densities of states are of both spins, and are converged to about 5%, except beside narrow peaks and in dips. Those at the Fermi level are averaged over about 0.1 eV, so beside a steep edge they take in its tail.", "The rest of the states lies in shells that aren't named, such as most elements' outer s, or in no orbital, as between the atoms. Most metals' empty p shells aren't projected on, so their neighbours' counts and shares take in part of that weight.", "These states are calculated without spin–orbit coupling, which would split Hf 5d."], "structure": {"cell": {"a": 3.985, "c": 16.543}, "sites": [["Hf", "2a", 0, 0, 0], ["Ti", "4e", 0, 0, 0.2429], ["Al", "2b", 0, 0, 0.5], ["Al", "8g", 0, 0.5, 0.129]], "relaxed_in": "r²SCAN", "starting_structure": "a calculated one from the Alexandria database"}, "values": {"filled_shells": {"Hf 5d": {"electrons_per_atom": 3.5, "centre_eV": -2.57, "lower_mark_eV": -5.9, "upper_mark_eV": -0.7}, "Ti 3d": {"electrons_per_atom": 3.0, "centre_eV": -1.45, "lower_mark_eV": -3.9, "upper_mark_eV": -0.2}, "Al 3p": {"electrons_per_atom": 2.2, "centre_eV": -3.51, "lower_mark_eV": -7.5, "upper_mark_eV": -1.1}}, "states_at_the_fermi_level_per_eV_per_atom": 0.53, "mean_states_per_eV_per_atom_in_ranges_from_the_fermi_level": {"−1.5 to 0 eV": 0.56, "−0.3 to 0 eV": 0.52, "0 to 0.3 eV": 0.44, "0 to 1.5 eV": 0.52}, "shares_at_the_fermi_level_percent": {"Ti 3d": 60, "Al 3p": 20, "Hf 5d": 12, "the rest": 8}, "states_at_the_fermi_level_per_eV_per_atom_of_its_element": {"Hf 5d": 0.5, "Ti 3d": 1.26, "Al 3p": 0.17}}, "ground_state": {"method": "r²SCAN", "program": "our DFT code", "energy_above_hull_meV_per_atom": 15, "magnetic_order": "none"}, "notes_on_the_results": {"notes": ["Within 1.5 eV of the Fermi level the density of states, per eV and atom and averaged over about 0.1 eV, is highest (0.81) at the lower end of that range. Within 1.5 eV of the Fermi level it is lowest (0.29) at +0.80 eV."]}, "run_times": {"this_property": ["Our DFT code, r²SCAN single point with density of states (8 atoms, 9×9×9 k-mesh, 17×17×17 k-mesh for the density of states): 18 s on 16 vCPUs (AMD EPYC)."]}}